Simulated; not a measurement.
{"material": "amorphous Zr₆₇Y₂₆Si₇ oxynitride with 36% N", "nominal_atomic_percent": {"N": 22.07, "O": 39.24, "Si": 2.71, "Y": 10.06, "Zr": 25.92}, "how_its_cells_were_made": "The learned potential PET-MAD-S 1.6 cooled 6 melts of about 100 atoms (starting temperature 3900 to 4400 K) at 87 to 290 K/ps, with its pressure corrected to DFT's, to 45% of their starting temperature, and then to 300 K in a few ps. VASP, in r²SCAN+rVV10 without spin, then relaxed each glass's atoms and volume at 0 K. Springs kept the hot anions from pairing. So fast a quench leaves more disorder than a real glass has, and the composition may really crystallise or unmix.", "cell": "Number 6 of 6. One cell's values scatter about the glass's.", "atoms_in_the_cell": {"N": 22, "O": 38, "Si": 2, "Y": 10, "Zr": 26}, "structure": {"method": "A learned potential's quench, last relaxed in r²SCAN+rVV10 by our DFT code.", "cubic_cell_side_angstrom": 10.956, "positions_angstrom": {"N": [[9.17, 3.92, 4.05], [3.22, 4.02, 6.81], [3.11, 1.72, 8.59], [0.66, 4.1, 5.01], [1.9, 9.8, 4.66], [0.68, 9.28, 10.62], [9.54, 6.73, 2.3], [0.87, 6.97, 5.01], [7.21, 4.35, 10.12], [8.12, 2.01, 5.31], [6.21, 3.86, 7.23], [8.79, 6.29, 5.27], [0.79, 1.29, 10.61], [10.87, 0.06, 8.15], [2.48, 1.41, 6.0], [5.14, 10.55, 1.47], [10.27, 9.25, 5.6], [7.14, 8.94, 5.09], [1.08, 10.51, 2.28], [4.3, 5.28, 9.32], [6.24, 3.21, 3.33], [6.6, 9.33, 10.34]], "O": [[6.51, 1.68, 9.31], [1.15, 7.81, 2.03], [8.71, 7.93, 7.99], [10.79, 5.81, 7.55], [5.82, 7.12, 8.13], [7.21, 1.3, 1.1], [4.48, 9.32, 5.86], [3.92, 7.91, 3.45], [6.05, 6.35, 0.82], [7.07, 0.32, 3.32], [0.96, 4.84, 2.31], [5.4, 5.47, 5.16], [4.72, 2.26, 0.22], [3.67, 7.69, 10.82], [7.83, 10.79, 7.35], [10.77, 1.06, 5.0], [3.41, 5.14, 1.43], [9.88, 3.56, 10.1], [3.34, 4.36, 3.78], [4.89, 10.21, 8.44], [9.12, 2.94, 7.64], [8.6, 3.75, 1.43], [0.83, 3.02, 7.51], [4.12, 1.1, 3.69], [2.25, 2.66, 1.99], [9.07, 0.97, 9.95], [1.84, 3.87, 10.54], [5.45, 1.18, 6.28], [3.07, 6.73, 6.7], [3.2, 10.83, 10.63], [9.16, 9.48, 0.42], [0.84, 6.39, 10.38], [7.11, 5.9, 3.2], [9.89, 1.61, 1.93], [6.68, 8.45, 2.43], [8.99, 6.52, 10.61], [9.24, 9.53, 3.07], [2.22, 9.71, 7.48]], "Si": [[2.48, 4.23, 2.44], [2.42, 2.58, 7.25]], "Y": [[5.4, 9.77, 3.84], [8.54, 10.67, 5.04], [0.03, 3.31, 0.99], [9.01, 5.22, 8.86], [4.93, 5.96, 2.93], [2.79, 9.23, 1.29], [1.86, 1.09, 3.73], [6.46, 8.98, 7.19], [4.55, 2.95, 5.13], [9.0, 9.85, 9.11]], "Zr": [[8.1, 7.74, 3.74], [10.58, 5.51, 3.83], [4.7, 5.59, 7.15], [2.73, 2.1, 10.57], [2.84, 8.1, 5.19], [5.31, 1.6, 2.13], [0.71, 10.58, 6.27], [9.96, 7.42, 6.48], [7.34, 9.99, 1.41], [7.23, 1.88, 7.13], [10.61, 1.94, 8.9], [8.11, 2.32, 3.1], [2.72, 5.74, 10.53], [10.11, 2.85, 5.7], [1.47, 5.28, 6.4], [8.05, 2.55, 10.72], [5.31, 0.06, 10.23], [5.55, 3.62, 9.29], [1.61, 10.41, 9.33], [7.95, 5.66, 1.18], [7.39, 4.71, 4.93], [3.86, 0.06, 6.88], [10.65, 10.93, 0.93], [5.55, 7.43, 10.16], [0.29, 8.92, 3.55], [10.66, 7.55, 0.53]]}}, "density": {"method": "The volume that VASP's r²SCAN+rVV10 gave after the learned potential's quench.", "known_error": "It was 4% from the measured density (root mean square) in 45 oxide glasses and dense films.", "g_per_cm3": 5.35}, "thermal_conductivity": {"method": "Calculated by the harmonic theory of Allen and Feldman, in r²SCAN+rVV10 without spin, by our plane-wave PAW DFT code. That relaxed the cell's atoms again at its volume, to 0.003 eV/Å, and found its force constants by perturbation theory, at 500 eV and Γ. They were interpolated to 4×4×4 wavevectors, with the long-ranged forces of the Born charges. A mode's diffusivity sums its couplings to the others by the heat flux, and we gave that sum's delta function a Gaussian's standard deviation of 1.1 meV, which is four spacings of the lower half of the modes. The modes have Bose–Einstein statistics, and the structure is frozen at every temperature. Anharmonicity, the long free paths of sound waves, any electrons' heat and a film's interfaces are left out.", "known_error": "It usually reads low, and it failed its check on films. For about 55 bulk oxide glasses at room temperature, it gave a median 0.8 of the measured value, and 0.65 to 1.1 for eight in ten. About a quarter of those were measured as diffusivities, which we multiplied by our own heat capacities. For 19 oxide and nitride films the median was 0.8 too, but that range was 0.5 to 1.6, and it predicted the changes between one laboratory's films no better than assuming none. In–Zn and In–Ga–Zn oxides read 0.45 to 0.75, and no oxide of Hf or Zr could be checked. Other temperatures are nearly unchecked, and the cold values can be much lower still, as Si₃N₄'s was at 100 K.", "at_300_k_w_per_m_k": 0.921, "along_x_y_and_z_at_300_k_w_per_m_k": [0.947, 0.857, 0.959], "by_temperature_w_per_m_k": {"100 K": 0.467, "150 K": 0.646, "200 K": 0.772, "250 K": 0.86, "300 K": 0.921, "400 K": 0.996, "500 K": 1.04, "600 K": 1.06}}, "dielectric_response": {"method": "Perturbation theory in r²SCAN+rVV10 by our DFT code, on a shifted 2×2×2 mesh, with the ions' part from the harmonic modes at Γ. One soft mode can dominate that part in a cell.", "known_error": "These weren't themselves checked against measurements. In 356 oxide cells both constants were a median 2% above those of a method in VASP, whose static constant erred by about 25% against measured oxides. That one was 1.6 to 1.8 times too high for five of nine films with much La or Zr, and only 0.4 to 0.6 of the four highest measured constants, those of Nb₂O₅, SrTa₂O₆, LaLuO₃ and a bismuth borate.", "electronic_dielectric_constant": 5.63, "static_dielectric_constant": 31.3, "mean_born_charges_e": {"N": -3.31, "O": -2.65, "Si": 3.37, "Y": 3.95, "Zr": 4.9}}, "notes_on_the_results": {"remarks": ["2 of the 6 melts showed Bragg peaks at first, and ended amorphous only when cooled again, faster."]}, "run_times": ["r²SCAN+rVV10 relaxation, perturbation theory with a field and Allen–Feldman sums in our DFT code (98 atoms): 572 s on 16 vCPUs (AMD EPYC)."]}